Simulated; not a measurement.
{"formula": "HoN", "space_group": "Fm-3m", "property": "Seebeck coefficient against doping and temperature", "of": {"carriers": "electrons"}, "method": {"name": "Boltzmann equation at a constant relaxation time, on r²SCAN's bands with spin–orbit coupling", "program": "VASP 6.6.1 and BoltzTraP2 26.3.1", "known_error": "In our tests on 18 doped crystals with gaps under 1 eV in r²SCAN, it missed 76 measured coefficients by 24 μV/K in the median, and nine in ten by under 100."}, "notes": ["The bands are VASP's, with its own PAW files, since our DFT code can't give spin–orbit coupling with the PAW files that we made to hold 4f in the core. So their gap without the coupling can differ from the ground state's.", "BoltzTraP2 interpolated the bands from 179 k-points that symmetry leaves distinct, and misses further points near the edges by about 1 meV.", "The undoped values hang on the gap, and the coefficient above all on the assumption that electrons and holes have the same relaxation time. At 300 K they hold only for a perfect crystal, since a real one's defects can outnumber so few carriers.", "Each mass is that of one parabolic band with as many electrons and the same conductivity or Seebeck coefficient. Those are of the electrons alone, and count the undoped crystal's own among them.", "While one sign of carrier conducts, the coefficient depends on how the relaxation time changes with energy, and not on its length. The second set of values has scattering in proportion to the density of states, which in doped crystals missed measurements by more, nearly always falling short, and sometimes had the wrong sign.", "The highest power factor is sought among the dopings of 10¹⁷ to 10²¹ per cm³ that give the coefficient the carriers' own sign, and leave the Fermi level within 0.5 eV of the gap.", "Doping only moves the Fermi level in the static crystal's bands, which is crude at 10²¹ per cm³. Phonon drag and polarons are left out, and whether the crystal can be so doped or so heated isn't calculated.", "The remaining notes are on the crystal's structure and ground state.", "Ho is calculated as trivalent, with its 4f electrons held in the core, so their moment and levels are left out. Its PAW file is pslibrary's, regenerated with an added f projector that was set by agreement with VASP."], "caution": "Some of these results are doubtful; see the notes after them.", "structure": {"cell": {"a": 4.852}, "sites": [["Ho", "4a", 0, 0, 0], ["N", "4b", 0.5, 0.5, 0.5]], "relaxed_in": "r²SCAN", "starting_structure": "a measured one from the Crystallography Open Database"}, "values": {"net_doping_per_cm3": [1e+18, 1e+19, 1e+20, 1e+21], "seebeck_coefficient_microvolt_per_K": {"300 K": [-416, -225, -77, null], "600 K": [-322, -308, -138, null], "900 K": [-161, -253, -182, -61]}, "seebeck_coefficient_with_scattering_by_density_of_states_microvolt_per_K": {"300 K": [-362, -176, -45, null], "600 K": [-345, -257, -92, null], "900 K": [-240, -252, -130, -27]}, "conductivity_over_relaxation_time_1e18_per_ohm_m_s": {"300 K": [0.15, 1.5, 13, null], "600 K": [0.26, 1.4, 12, null], "900 K": [1.3, 1.9, 12, 90]}, "undoped_seebeck_coefficient_microvolt_per_K": {"300 K": -359, "600 K": -207, "900 K": -143}, "undoped_seebeck_coefficient_with_scattering_by_density_of_states_microvolt_per_K": {"300 K": -495, "600 K": -302, "900 K": -235}, "undoped_conductivity_over_relaxation_time_1e18_per_ohm_m_s": {"300 K": 0.0016, "600 K": 0.19, "900 K": 1.3}, "undoped_carriers_of_each_sign_per_cm3": {"300 K": 8000000000000000.0, "600 K": 1e+18, "900 K": 7.3e+18}, "fermi_level_above_the_conduction_band_bottom_eV": {"300 K": [-0.06, 0.01, 0.13, null], "600 K": [-0.15, -0.05, 0.11, null], "900 K": [-0.16, -0.11, 0.08, 0.5]}, "conductivity_mass_in_electron_masses": {"300 K": [0.19, 0.19, 0.22, null], "600 K": [0.21, 0.21, 0.23, null], "900 K": [0.23, 0.23, 0.24, 0.31]}, "seebeck_mass_in_electron_masses": {"300 K": [0.55, 0.55, 0.57, null], "600 K": [0.57, 0.57, 0.58, null], "900 K": [0.58, 0.59, 0.6, 0.69]}, "highest_power_factor_over_relaxation_time_1e10_W_per_m_K2_s": {"300 K": 8.8, "600 K": 24, "900 K": 42}, "doping_at_that_power_factor_per_cm3": {"300 K": 3e+19, "600 K": 1e+20, "900 K": 2e+20}, "seebeck_coefficient_at_that_power_factor_microvolt_per_K": {"300 K": -135, "600 K": -138, "900 K": -135}, "gap_of_these_bands_eV": 0.39}, "ground_state": {"method": "r²SCAN", "program": "our DFT code", "energy_above_hull_meV_per_atom": 0, "magnetic_order_without_4f_moments": "none"}, "notes_on_the_results": {"notes": ["The undoped crystal's own electrons and holes change the coefficient by 10 μV/K or more up to 10¹⁸ per cm³ at 600 K and up to 10¹⁹ at 900 K, and the second set's often at heavier doping and lower temperature too. Those values hang on the gap, and on giving electrons and holes the same relaxation time. r²SCAN usually makes a gap too narrow. In our DFT code and without spin–orbit coupling, HSE06 gives these bands a gap of 0.89 eV.", "The bands have a gap of 0.39 eV, against a gap of 0.44 eV without spin–orbit coupling. The 4f electrons of Ho are held in the core. That leaves out their moments, which would scatter the carriers, and their levels, which may lie in the gap and trap them.", "Within 0.3 eV of their bottom, the conduction bands have minima at X (3 valleys). Valleys with a barrier of under 15 meV between them count as one.", "A null Seebeck coefficient at one doping is where the Fermi level would lie over 0.5 eV beyond the gap, which wasn't calculated.", "The remaining notes are on the crystal's structure and ground state.", "In r²SCAN, a gap as narrow as this crystal's is often half the real one, or less."]}, "run_times": {"this_property": ["VASP, r²SCAN single point, 2 runs (2 atoms): 11 s (6×6×6 k-mesh, light settings) and 14 s (9×9×9 k-mesh) on 4 vCPUs.", "VASP, r²SCAN single point with band energies (2 atoms, 9×9×9 k-mesh, bands at 151 k-points): 36 s on 4 vCPUs (Intel Xeon).", "VASP, r²SCAN+SOC single point with band energies, 4 runs (2 atoms, 9×9×9 k-mesh): from 1.9 min (bands at 30 k-points) to 2.0 min (bands at 51 k-points) on 4 vCPUs, summing to 7.7 min.", "BoltzTraP2, band interpolation and Boltzmann transport (2 atoms, 4 bands, 179 irreducible k-points): 27 s on 4 vCPUs (AMD EPYC).", "BoltzTraP2, band interpolation and search for valleys (2 atoms, 4 bands, 179 irreducible k-points): 32 s on 4 vCPUs (AMD EPYC).", "Together these used 39 vCPU-minutes."]}}